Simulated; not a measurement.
{"formula": "C12H11NO3S2", "space_group": "P-1", "property": "Bader charges", "method": {"name": "r²SCAN+rVV10, with Bader's analysis of the density", "program": "our DFT code", "known_error": "In our tests on over 100 crystals, our DFT code's and VASP's mean charges of an element differed by 0.01 e in the median, and by about 0.3 e at most, in perchlorates, where our DFT code's match a calculation with all the electrons."}, "notes": ["Sites are numbered by element in the order of the structure's list, and are given only where an element's atoms differ by 0.05 e or more.", "A Bader charge is not an oxidation state: in a salt it's usually smaller, and in an alloy it also counts how the atoms share the space.", "Our own script averages the atoms' charges, and gives any maximum of the density on a bond between two like atoms of a non-metal or metalloid to those atoms."], "caution": "The crystal's structure or ground state is in some doubt; see the notes after the results.", "values": {"mean_charges_e": {"C": 0.3, "H": 0.09, "O": -1.19, "N": -1.29, "S": 0.16}, "charges_of_unlike_sites_e": {"C1": 0.3, "C2": -0.14, "C3": 0.5, "C4": -0.19, "C5": 1.07, "C6": 1.37, "C7": -0.18, "C8": 0.02, "C9": 1.0, "C10": -0.01, "C11": -0.13, "C12": -0.03, "H1": 0.07, "H2": 0.08, "H3": 0.18, "H4": 0.08, "H5": 0.09, "H6": 0.08, "H7": 0.08, "H8": 0.06, "H9": 0.11, "H10": 0.06, "H11": 0.07, "O1": -1.16, "O2": -1.19, "O3": -1.22, "S1": 0.21, "S2": 0.11}, "mean_basin_volumes_Å3": {"C": 8.8, "H": 5.9, "O": 16.9, "N": 11.3, "S": 23.6}}, "structure": {"cell": {"a": 6.883, "b": 9.501, "c": 9.9, "alpha": 113.36, "beta": 100.55, "gamma": 99.7}, "sites": [["C", "2i", 0.0212, 0.2772, 0.2581], ["C", "2i", 0.2036, 0.9524, 0.3639], ["C", "2i", 0.2055, 0.6759, 0.9291], ["C", "2i", 0.21, 0.245, 0.779], ["C", "2i", 0.2205, 0.1907, 0.901], ["C", "2i", 0.3499, 0.832, 0.8108], ["C", "2i", 0.3841, 0.3317, 0.769], ["C", "2i", 0.396, 0.6959, 0.0184], ["C", "2i", 0.4128, 0.6237, 0.1239], ["C", "2i", 0.4294, 0.2152, -0.0038], ["C", "2i", 0.4541, 0.6593, 0.4657], ["C", "2i", 0.4518, 0.1518, 0.0985], ["H", "2i", 0.0289, 0.3311, 0.3795], ["H", "2i", 0.0477, 0.1601, 0.2272], ["H", "2i", 0.0674, 0.6074, 0.9352], ["H", "2i", 0.1332, 0.3499, 0.2313], ["H", "2i", 0.1328, 0.0489, 0.3738], ["H", "2i", 0.2774, 0.9239, 0.2718], ["H", "2i", 0.2979, 0.5899, 0.4], ["H", "2i", 0.3144, 0.9872, 0.4733], ["H", "2i", 0.3194, 0.0831, 0.1108], ["H", "2i", 0.4951, 0.6475, 0.5716], ["H", "2i", 0.4693, 0.7844, 0.4958], ["O", "2i", 0.0673, 0.1283, 0.9232], ["O", "2i", 0.2649, 0.5301, 0.124], ["O", "2i", 0.3164, 0.8909, 0.7212], ["N", "2i", 0.1828, 0.7415, 0.8318], ["S", "2i", 0.0196, 0.7825, 0.3469], ["S", "2i", 0.3598, 0.4078, 0.6345]], "relaxed_in": "r²SCAN+rVV10", "starting_structure": "a measured one from the Crystallography Open Database"}, "ground_state": {"method": "r²SCAN+rVV10", "program": "our DFT code", "energy_above_hull_meV_per_atom": 232, "magnetic_order": "none"}, "notes_on_the_results": {"notes": ["The remaining notes are on the crystal's structure and ground state.", "Its volume ends 5% smaller than in the measured structure from which it began. The calculation leaves out thermal and zero-point expansion.", "In our tests on crystals of molecules, so narrow a gap in r²SCAN+rVV10 was typically 25 to 40% narrower than HSE06's, which may itself be too narrow."]}, "run_times": {"this_property": ["Our DFT code, r²SCAN+rVV10 single point with Bader charges (58 atoms, 80 k-points): 38 s on 16 vCPUs (Intel Xeon)."]}}